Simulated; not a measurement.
{"formula": "C24H42As2Br2Pd", "space_group": "P-1", "property": "refractive index and optical absorption", "method": {"name": "r²SCAN+rVV10 by independent particles, moved to HSE06's gap, without excitons, local fields, phonons or spin–orbit coupling", "program": "dft", "known_error": "In our tests on three crystals of molecules or rare-gas atoms the refractive index was 6 to 9% too high, partly because their relaxed cells are denser than the measured ones."}, "notes": ["The onsets rest on HSE06's gap, which is too narrow in such crystals, and leave out excitons, which lower a real edge and so take back much of that error, or reverse it. In our two tests, that gap lay 0.3 and 0.4 eV above the measured edge of absorption.", "The remaining notes are on the crystal's structure and ground state.", "In a crystal of molecules, the gap in r²SCAN+rVV10 was typically 35 to 45% narrower than by G₀W₀ in our tests."], "structure": {"cell": {"a": 8.825, "b": 9.1, "c": 9.295, "alpha": 110.09, "beta": 103.93, "gamma": 95.47}, "sites": [["Pd", "1a", 0, 0, 0], ["C", "2i", 0.0864, 0.7472, 0.6178], ["C", "2i", 0.1343, 0.1938, 0.7364], ["C", "2i", 0.1622, 0.4667, 0.1507], ["C", "2i", 0.2491, 0.8422, 0.6547], ["C", "2i", 0.2498, 0.4701, 0.7857], ["C", "2i", 0.2597, 0.3159, 0.7361], ["C", "2i", 0.2831, 0.3781, 0.2061], ["C", "2i", 0.3233, 0.8328, 0.5434], ["C", "2i", 0.3269, 0.9509, 0.825], ["C", "2i", 0.3247, 0.3822, 0.3554], ["C", "2i", 0.3567, 0.2829, 0.0849], ["C", "2i", 0.3944, 0.2581, 0.676], ["As", "2i", 0.1985, 0.1084, 0.9066], ["H", "2i", -0.0019, 0.824, 0.6337], ["H", "2i", 0.045, 0.6594, 0.4953], ["H", "2i", 0.0271, 0.2393, 0.7523], ["H", "2i", 0.0638, 0.3856, 0.0479], ["H", "2i", 0.0849, 0.6857, 0.7002], ["H", "2i", 0.101, 0.0878, 0.6253], ["H", "2i", 0.1118, 0.5275, 0.246], ["H", "2i", 0.1531, 0.512, 0.8306], ["H", "2i", 0.2145, 0.5556, 0.1125], ["H", "2i", 0.2697, 0.7541, 0.4193], ["H", "2i", 0.2722, 0.451, 0.4447], ["H", "2i", 0.3382, 0.558, 0.7807], ["H", "2i", 0.3491, 0.1634, 0.5566], ["H", "2i", 0.3346, 0.8863, 0.9056], ["H", "2i", 0.4132, 0.3174, 0.3923], ["H", "2i", 0.4406, 0.9042, 0.5741], ["H", "2i", 0.4096, 0.3554, 0.03], ["H", "2i", 0.4456, 0.0138, 0.8421], ["H", "2i", 0.4458, 0.226, 0.1372], ["H", "2i", 0.466, 0.2067, 0.7532], ["H", "2i", 0.473, 0.3549, 0.6707], ["Br", "2i", 0.2136, 0.9205, 0.1636]], "relaxed_in": "r²SCAN+rVV10", "starting_structure": "a measured one from the Crystallography Open Database"}, "values": {"refractive_index_at_long_wavelengths": 1.8, "electronic_permittivity": 3.23, "refractive_index_at_589_nm": 1.85, "refractive_index_at_589_nm_by_polarisation": {"at 60° from b": 1.78, "at 41° from a": 1.82, "at 26° from c": 1.95}, "birefringence_at_long_wavelengths": 0.135, "birefringence_at_589_nm": 0.175, "abbe_number": 18, "onset_of_direct_absorption_at_1_per_μm_eV": 3.52, "onset_above_band_gap_eV": 0.27, "onset_of_direct_absorption_at_10_per_μm_eV": 3.61, "direct_absorption_at_589_nm_per_μm": 0, "efficiency_of_an_ideal_solar_cell_0.5_μm_thick_by_direct_absorption_percent": 1.5}, "ground_state": {"method": "r²SCAN+rVV10", "program": "dft", "energy_above_hull_meV_per_atom": 127, "magnetic_order": "none"}, "notes_on_the_results": {"notes": ["Every transition is moved up by 1.00 eV, which makes the least direct gap 3.36 eV, as in HSE06. The band gap in HSE06 is 3.26 eV, and without phonons nothing is absorbed between the two.", "The transition across r²SCAN+rVV10's least direct gap, at Γ, is forbidden or nearly so: its Kane energy 2|p|²/m is under 0.01 eV. The first transition at that point whose mean Kane energy is 1 eV or more lies 0.29 eV higher.", "Some polarisation reaches 1 per μm at 3.37 eV, and at 3.86 eV all of them do, a spread of 0.48 eV. The first polarisation lies at 34° from b and the last at 41° from b, 67° apart. In between, the strongest absorption falls back to 1.5 per μm, at 3.50 eV.", "Up to 10 eV, the mean ε₂, smoothed by 0.1 eV, has peaks of 2.2 at 3.7 eV, 2.6 at 5.3 eV and 3.4 at 6.1 eV.", "The remaining notes are on the crystal's structure and ground state.", "Its volume ends 7% smaller than in the measured structure from which it began. The calculation leaves out thermal and zero-point expansion."]}, "run_times": {"this_property": ["HSE06 single point with band energies (71 atoms, 18 k-points, bands at 6 k-points): 35 s on 32 vCPUs (AMD EPYC).", "r²SCAN+rVV10 single point with independent-particle optics (71 atoms, 36 k-points, 271 bands, k·p interpolation between the k-points): 66 s on 16 vCPUs (Intel Xeon).", "r²SCAN+rVV10 single point with independent-particle optics (71 atoms, 36 k-points, 1 k-point for the optics, 96 empty bands): 42 s on 16 vCPUs (AMD EPYC).", "Together these used 47 vCPU-minutes."]}}